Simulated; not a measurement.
{"step": "Ta(N(CH3)2)3(NH2)* → Ta(HN(CH3)2)(N(CH3)2)2(NH)*", "face": "ε-TaN(10-11)", "about": "Part of a network of reactions for the thermal atomic layer deposition of TaN on itself. The slab was cut from the crystal at rev-vdW-DF2's lattice (a = 5.210, c = 2.913 Å), and is 9.2 Å thick, with its lowest 58% of atoms held and N outermost. In rev-vdW-DF2 it had the lowest surface energy of 12 endings with the film's own formula, of 4 low-index faces that aren't polar, each in its smallest cell. In rev-vdW-DF2's tests of this slab with Cl, CO and an adatom, a finer k-mesh than the energies' moved an energy of adsorption by up to 0.02 eV (0.7%), a wider cell (where the site was the same) by 0.006 eV (0.3%), and more held layers by 0.03 eV (1.1%), where the percentages are of those energies' mean size. Vibrations are taken on a rigid slab, so by the reduced mass the stretch of a bond to one of its N, other than H's, can be a quarter or more too low. The film is taken to be this form of the crystal, though it may grow in another, or be amorphous.", "method": "Plane-wave PAW DFT in our DFT code. rev-vdW-DF2 made the structures and vibrations, from starts that learned potentials proposed, and r²SCAN+rVV10, optB88-vdW and RPBE are single points on those structures. optB88-vdW is close kin to rev-vdW-DF2, so their agreement shows little, and RPBE has no dispersion, so it binds large fragments too weakly. A star marks what is adsorbed. Each fragment is alone in its cell on a clean face, where a film that grows is crowded and rough. Energies are electronic, with no zero-point energy unless they say so. The slab is Ta84N84, with its lowest 98 atoms held, in a cell of 1.96 nm² by 27.5 Å, with a dipole correction. Its k-mesh is 2×2 shifted for structures and 2×2 shifted for energies, which are extrapolated from a Gaussian smearing of 0.2 eV. Each energy had a search for lower electronic states. rev-vdW-DF2's also tested for a magnet, and the other methods have spin only where it found one. Wavenumbers are with the slab held still, so by the reduced mass the stretch of a bond to one of its atoms is too low, by up to about half where that atom is much the lighter. Reactants and products are each at their lowest found, and apart, from runs that aren't among those timed here. Atoms count as bonded within 1.22 times the sum of their covalent radii plus 0.1 Å, and hollows of different stacking aren't told apart.", "search": "The learned potential PET-MAD began 18 scans and 40 guesses with the bonds half made, and refined the lowest, which it also tried at 24 other places. Another learned potential climbed from 32 copies of the lowest tops. DFT tried 3 of the lowest paths, and a lower one may exist. Moves between sites and conformers are taken to be faster than the step. One calculator jumped between all these structures, which is the likely cause of any warning on its trajectory's energy.", "known_errors": ["Against 15 barriers of small molecules on Ru, Rh, Ir and NiAl, derived from measurements (three are those of functionals that match molecular beams, one of them RPBE), the mean absolute error was 0.41 eV (46% of the mean size) in rev-vdW-DF2, 0.50 (55%) in r²SCAN+rVV10, 0.35 (39%) in optB88-vdW and 0.16 (18%) in RPBE. On average rev-vdW-DF2 put the 7 from the gas 0.56 eV (77%) too low, the 5 splittings on the surface 0.29 eV (31%) too low and the 3 recombinations 0.28 eV (22%) too high. In rev-vdW-DF2, 29 differences between them of over 0.2 eV (0.87 on average) were 58% off, and 86% had the right sign. So rev-vdW-DF2 missed our pass mark (0.2 eV and 25%, with differences under 50% off and 85% right in sign). RPBE met it. Trends between faces are barely tested. No measured case had a halogen, a precursor or a large ligand, or was on Mo or a silicide.", "In all 26 whole reactions that were checked against tabulated enthalpies (of metal halides, carbonyls and RuO₄), all four methods put the way from the gaseous precursor to the film too far uphill, by a mean 1.6 to 1.9 eV a molecule (47% to 57% of the mean size). Their spread doesn't show this error, and how it's shared among the steps is unknown.", "A random 162 steps were searched again on PET-MAD alone, about three times as hard and from another seed. In rev-vdW-DF2 its top was over 0.1 eV lower (about 14% of a typical barrier) in 24, and that much higher in 11. Only 10 of the lower ones were converged saddles that lead to the products, and those were at most 0.5 eV lower.", "As a test of the program alone, VASP made r²SCAN+rVV10 single points on the same structures for 1099 steps of smaller fragments without spin. Its barriers differed from our DFT code's by a mean 0.004 eV (0.6% of their mean size), and by at most 0.03."], "outcome": "The top is a saddle that was converged on DFT's forces, with a negative curvature along its mode. DFT relaxations from its two sides gave the structures before and after it. Those could stop at 0.05 eV/Å, so either may be a shelf and no true minimum.", "top_above_the_reactants_eV": {"rev-vdW-DF2": 1.86, "r²SCAN+rVV10": 1.95, "optB88-vdW": 1.88, "RPBE": 1.59, "range": "0.36 eV, 20% of their mean size (0.09 eV without RPBE)"}, "reaction_energy_eV": {"rev-vdW-DF2": -0.19, "r²SCAN+rVV10": -0.17, "optB88-vdW": -0.18, "RPBE": -0.4, "range": "0.23 eV, 98% of their mean size (0.02 eV without RPBE)", "signs": "agree"}, "rates": {"about": "By transition-state theory, at kT/h over the highest in free energy of the top and the two sides, with no tunnelling, diffusion or count of equivalent paths. Where two fragments meet, a constant is per site, and is to be multiplied by both coverages. The adsorbate's atoms vibrate harmonically on a rigid slab, with imaginary modes and those under 50 cm⁻¹ raised to that, which understates the entropy of what is loosely bound.", "°C": [200, 300, 400], "forward": {"rev-vdW-DF2_zero_point_change_to_the_top_eV": -0.16, "rev-vdW-DF2_prefactor_over_the_top_at_300_°C_per_s": "8.2e+13", "log10_rate_constant_per_s": {"rev-vdW-DF2": [-4.2, -1.0, 1.3], "r²SCAN+rVV10": [-5.2, -1.8, 0.6], "optB88-vdW": [-4.5, -1.2, 1.1], "RPBE": [-1.4, 1.3, 3.3], "range": [3.8, 3.1, 2.7], "range_without_RPBE": [1.0, 0.8, 0.7]}}, "backward": {"rev-vdW-DF2_zero_point_change_to_the_top_eV": -0.15, "rev-vdW-DF2_prefactor_over_the_top_at_300_°C_per_s": "6.4e+12", "log10_rate_constant_per_s": {"rev-vdW-DF2": [-7.4, -3.9, -1.3], "r²SCAN+rVV10": [-8.2, -4.5, -1.9], "optB88-vdW": [-7.6, -4.0, -1.4], "RPBE": [-6.9, -3.4, -1.0], "range": [1.3, 1.1, 0.9], "range_without_RPBE": [0.8, 0.6, 0.6]}}}, "in_rev-vdW-DF2": {"apart": {"Ta(N(CH3)2)3(NH2)*": "Ta to 1 N and 4 Ta; N to 1 Ta (×3)", "Ta(HN(CH3)2)(N(CH3)2)2(NH)*": "Ta to 1 N and 4 Ta; N to 1 Ta; N to 2 Ta"}, "along_the_path": {"before": {"eV_against_the_top_on_the_structures_mesh": -1.42, "parting_N29–H30_Å": 1.03, "forming_N15–H30_Å": 3.46, "bonded": "Ta to 1 N and 3 Ta; N to 1 Ta (×2)"}, "top": {"eV_against_the_top_on_the_structures_mesh": 0.0, "parting_N29–H30_Å": 1.35, "forming_N15–H30_Å": 1.37, "bonded": "Ta to 1 N and 4 Ta; N to 1 Ta (×2)"}, "after": {"eV_against_the_top_on_the_structures_mesh": -2.0, "parting_N29–H30_Å": 3.88, "forming_N15–H30_Å": 1.04, "bonded": "Ta to 1 N and 4 Ta; N to 1 Ta; N to 2 Ta"}}, "at_the_top": {"bonds_to_the_slab_Å": {"Ta1–N(s)": [2.29], "Ta1–Ta(s)": [3.02, 3.03, 3.3, 3.5], "N24–Ta(s)": [2.19], "N29–Ta(s)": [2.02]}, "own_bonds_Å": {"Ta1–N6": 2.05, "C2–N6": 1.46, "N6–C7": 1.46, "Ta1–N15": 2.16, "C11–N15": 1.47, "N15–C16": 1.46, "Ta1–N24": 2.23, "C20–N24": 1.48, "N24–C25": 1.49, "Ta1–N29": 2.21, "Ta1–H30": 2.09, "N29–H30": 1.35}, "bader_charge_e": -0.24, "bader_charges_e": {"Ta1": 1.83, "C2": 0.33, "N6": -1.08, "C7": 0.32, "C11": 0.33, "N15": -1.14, "C16": 0.3, "C20": 0.31, "N24": -1.19, "C25": 0.27, "N29": -1.36}, "work_function_eV": {"clean": 4.27, "with_it": 3.49}, "d_band_centre_of_the_bonded_atoms_when_clean_eV": 0.9, "largest_move_of_a_slab_atom_Å": 0.24, "wavenumbers_cm-1": "1525i 50 55 71 86 107 110 114 127 129 149 172 206 219 222 232 241 253 260 268 281 287 290 305 325 334 363 385 428 478 496 520 538 633 699 879 902 926 934 1009 1032 1033 1056 1063 1067 1089 1106 1107 1117 1125 1128 1194 1217 1219 1376 1381 1385 1390 1398 1409 1413 1414 1418 1425 1427 1433 1435 1439 1443 1451 1455 1462 1471 1553 2830 2869 2876 2896 2900 2905 2908 2912 2927 2949 2951 2986 2991 3001 3007 3022 3036 3055 3397", "structure_Å": "Ta1 0.00 0.00 1.54; C2 -0.38 -1.05 4.34; H3 0.69 -0.80 4.28; H4 -0.47 -2.10 4.68; H5 -0.81 -0.42 5.14; N6 -1.07 -0.80 3.09; C7 -2.49 -1.07 3.28; H8 -2.63 -2.07 3.73; H9 -3.04 -1.06 2.33; H10 -2.96 -0.35 3.99; C11 -0.38 2.12 3.93; H12 -0.62 3.20 4.03; H13 0.33 1.86 4.73; H14 -1.31 1.55 4.07; N15 0.18 1.87 2.60; C16 1.23 2.85 2.32; H17 1.81 2.56 1.44; H18 0.81 3.86 2.16; H19 1.92 2.91 3.18; C20 0.56 -3.14 2.15; H21 1.22 -3.99 1.92; H22 0.42 -3.12 3.24; H23 -0.41 -3.32 1.67; N24 1.17 -1.89 1.67; C25 2.45 -1.69 2.41; H26 2.90 -0.72 2.17; H27 3.17 -2.48 2.14; H28 2.27 -1.75 3.50; N29 -1.93 1.04 1.32; H30 -0.99 1.81 1.89; H31 -2.70 0.82 1.96; Ta(s) 0.53 1.04 -1.25; Ta(s) -1.88 -1.37 -0.80; Ta(s) -2.08 1.99 -0.46; Ta(s) 1.43 -1.74 -0.49; N(s) 1.83 0.23 0.18"}}, "run_times": ["a search for a fragment's poses with the learned potential PET-MAD (199 atoms): 2,743 s on 16 vCPUs (Intel Xeon).", "a search for a step's saddles with the learned potential PET-MAD (199 atoms): 3,849 s on 16 vCPUs (AMD EPYC).", "rev-vdW-DF2 search for a saddle and its ends in our DFT code, with the learned potential PET-MAD choosing the steps (199 atoms): 11,043 s on 16 vCPUs (Intel Xeon).", "rev-vdW-DF2 relaxation of a slab in our DFT code (168 atoms): 202 s on 16 vCPUs (Intel Xeon).", "a run of our DFT code that needed more memory, 2 runs (168 to 199 atoms): 312 to 404 s each on 16 vCPUs (AMD EPYC).", "rev-vdW-DF2 single point on a slab in our DFT code, with a search for lower electronic states, 2 runs (168 to 199 atoms): 890 to 2,219 s each on 32 vCPUs (AMD EPYC, Intel Xeon).", "r²SCAN+rVV10 single point on a slab in our DFT code, with a search for lower electronic states, 2 runs (168 to 199 atoms): 679 to 1,000 s each on 16 vCPUs (Intel Xeon).", "optB88-vdW single point on a slab in our DFT code, with a search for lower electronic states, 2 runs (168 to 199 atoms): 321 to 496 s each on 16 vCPUs (Intel Xeon).", "RPBE single point on a slab in our DFT code, with a search for lower electronic states, 2 runs (168 to 199 atoms): 178 to 431 s each on 16 vCPUs (AMD EPYC, Intel Xeon).", "rev-vdW-DF2 single point on a slab in our DFT code, with a search for lower electronic states (168 atoms): 192 s on 16 vCPUs (AMD EPYC).", "searches for saddles and their ends with a learned potential, and not DFT (199 atoms): 31 s on one shared H100.", "rev-vdW-DF2 force constants of an adsorbate by finite differences in our DFT code, 6 runs (199 atoms): 3,758 to 9,736 s each on 16 vCPUs (AMD EPYC, Intel Xeon)."]}